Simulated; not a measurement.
{"formula": "V3Al", "space_group": "P2_1/m", "property": "magnetic ground state among collinear orders", "method": {"name": "r²SCAN", "program": "dft", "known_error": "On metals of V to Ni other than oxides and halides in our tests, it told rightly whether a magnet has a net moment or is an antiferromagnet in 82 of 96, made strong magnets' net moments 14% too large on average, and gave moments to 13 of 22 that have no magnetic order. Its competing phases and elements may have used any of our builds. Put on one zero, their energies agreed within 0.13 meV per atom in nine of ten, but about one magnetic run in fifty ended in another state."}, "notes": ["The moments are spins alone, and a site's is that within a sphere whose radius is about 0.4 of its atom's shortest bond.", "A label such as V1 counts that element's sites, in the structure's order.", "Plain r²SCAN's moments in the antiferromagnetic metals that we tested were about right where the measured ones are large, but 1 to 2 μB too high where those are about 2 μB or less. Plain r²SCAN also gives moments, small or large, to many metals that have no magnetic order."], "caution": "Some of these results are doubtful; see the notes after them.", "structure": {"cell": {"a": 5.131, "b": 4.167, "c": 5.294, "beta": 100.99}, "sites": [["V", "2e", 0.121, 0.25, 0.1973], ["V", "2e", 0.1136, 0.25, 0.7126], ["V", "2e", 0.634, 0.25, 0.9326], ["Al", "2e", 0.6339, 0.25, 0.4266]], "relaxed_in": "r²SCAN", "starting_structure": "a calculated one from the Alexandria database"}, "values": {"magnetic_order": "antiferromagnetic", "kind_of_order_is_decided_in_this_method": true, "net_moment_μB_per_formula_unit": 0.0, "site_moments_μB": {"V1": [0.05, -0.05], "V2": [1.03, -1.03], "V3": [0.94, -0.94]}, "list_of_orders": [{"order": "the ground state's order (spins opposed in none of the V2–V3 pairs at 2.65 Å, all of the V3–V3 pairs at 2.66 Å and all of the V2–V2 pairs at 3.17 Å)", "energy_meV_per_magnetic_atom": -12.8}, {"order": "spins opposed in all of the V2–V3 pairs at 2.65 Å, none of the V3–V3 pairs at 2.66 Å and all of the V2–V2 pairs at 3.17 Å (0.5 to 0.8 μB on V)", "energy_meV_per_magnetic_atom": -7.1}, {"order": "spins opposed in all of the V2–V3 pairs at 2.65 Å, all of the V3–V3 pairs at 2.66 Å and all of the V2–V2 pairs at 3.17 Å (0.5 μB on V)", "energy_meV_per_magnetic_atom": -6.4}, {"order": "spins opposed in all of the V2–V3 pairs at 2.65 Å, none of the V3–V3 pairs at 2.66 Å and none of the V2–V2 pairs at 3.17 Å (0.3 μB on V)", "energy_meV_per_magnetic_atom": 0}]}, "ground_state": {"method": "r²SCAN", "program": "dft", "energy_above_hull_meV_per_atom": 111}, "notes_on_the_results": {"notes": ["By their coarse meshes of k-points, the list's energies can be several meV off.", "The crystal lies 111 meV per atom above another structure of this formula, one from our own calculations in space group Fm-3m.", "Another structure of this formula, one from the Materials Project in space group Pm-3n, lies 15 meV per atom below the crystal.", "Spins are opposed in all of the V3–V3 pairs at 2.67 Å and in none of the V2–V3 pairs at 2.70 Å.", "This is the lowest state found from 44 collinear starts. The list's distances and energies, per magnetic atom, are from rougher runs with fewer k-points, on the structure relaxed from parallel spins. With the two compared states relaxed and with the full k-points, this state lies 17.5 meV per magnetic atom below the state that parallel spins led to. Some spins of a parallel start turned over by themselves, so there is no relaxed parallel state to compare with. The list leaves out further states, from −5.3 up. The atoms that count as magnetic here are 2/3 of the V."]}}